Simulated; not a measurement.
{"formula": "Ca2CuAuAs2", "space_group": "P-6m2", "property": "Bader charges", "method": {"name": "r²SCAN, with Bader's analysis of the density", "program": "our DFT code", "known_error": "In our tests on over 100 crystals, our DFT code's and VASP's mean charges of an element differed by 0.01 e in the median, and by about 0.3 e at most, in perchlorates, where our DFT code's match a calculation with all the electrons."}, "notes": ["Sites are numbered by element in the order of the structure's list, and are given only where an element's atoms differ by 0.05 e or more.", "A Bader charge is not an oxidation state: in a salt it's usually smaller, and in an alloy it also counts how the atoms share the space.", "Our own script averages the atoms' charges, and gives any maximum of the density on a bond between two like atoms of a non-metal or metalloid to those atoms.", "Electrons between the atoms, as in an electride, count as an atom's unless the density has a maximum there.", "The values leave out spin–orbit coupling."], "values": {"mean_charges_e": {"Ca": 1.46, "Cu": -0.12, "Au": -0.76, "As": -1.02}, "charges_of_unlike_sites_e": {"As1": -0.72, "As2": -1.32}, "mean_basin_volumes_Å3": {"Ca": 13.8, "Cu": 18.4, "Au": 25.9, "As": 27.8}}, "structure": {"cell": {"a": 4.306, "c": 7.939}, "sites": [["Ca", "2g", 0, 0, 0.2469], ["Cu", "1c", "1/3", "2/3", 0], ["Au", "1f", "2/3", "1/3", 0.5], ["As", "1d", "1/3", "2/3", 0.5], ["As", "1e", "2/3", "1/3", 0]], "relaxed_in": "r²SCAN", "starting_structure": "a calculated one from the Open Quantum Materials Database"}, "ground_state": {"method": "r²SCAN", "program": "our DFT code", "energy_above_hull_meV_per_atom": 27, "magnetic_order": "none"}, "notes_on_the_results": {"notes": ["The remaining notes are on the crystal's structure and ground state.", "The crystal's relaxation began in space group P3m1 with 6 atoms in the primitive cell, and ended within 0.03 Å of the higher symmetry of space group P-6m2."]}, "run_times": {"this_property": ["Our DFT code, r²SCAN single point with Bader charges (6 atoms, 972 k-points): 33 s on 4 vCPUs (AMD EPYC)."]}}